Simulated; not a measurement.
{"formula": "K4Ca(CN2)3", "space_group": "Im-3m", "property": "band gap", "method": {"name": "HSE06, without phonons or spin–orbit coupling, but for the values that name the coupling", "program": "dft", "known_error": "In our tests on crystals other than halides to which it gave 4 to 6 eV, HSE06 missed 14 measured band gaps by 0.4 eV on average, nearly always too narrow, and 28 edges of absorption by as much, either way."}, "caution": "The crystal's structure or ground state is in some doubt; see the notes after the results.", "structure": {"cell": {"a": 7.632}, "sites": [["K", "8c", 0.25, 0.25, 0.25], ["Ca", "2a", 0, 0, 0], ["C", "6b", 0, 0.5, 0.5], ["N", "12e", 0.3379, 0, 0]], "relaxed_in": "r²SCAN", "starting_structure": "a calculated one, made by putting other elements into a structure from the Materials Project or the Crystallography Open Database and relaxing it with the learned potential PET-OMat"}, "values": {"band_gap_eV": 4.92, "gap_type": "indirect", "valence_top_at": "H", "conduction_bottom_at": "Γ", "least_direct_gap_eV": 5.25, "least_direct_gap_at": "N", "band_gap_with_spin_orbit_eV": 4.92}, "ground_state": {"method": "r²SCAN", "program": "dft", "energy_above_hull_meV_per_atom": 41, "band_gap_eV": 3.99, "magnetic_order": "none"}, "notes_on_the_results": {"notes": ["Spin–orbit coupling doesn't change the gap in r²SCAN on this structure, and so is taken not to change HSE06's.", "The remaining notes are on the crystal's structure and ground state.", "The crystal lies 41 meV per atom above another structure of this formula, one from our own calculations in space group R-3m."]}, "run_times": {"this_property": ["HSE06 single point with band energies (14 atoms, 3×3×3 k-mesh, bands at 4 k-points): 9 s on 16 vCPUs (Intel Xeon).", "r²SCAN+SOC single point with band energies (14 atoms, 4×4×4 k-mesh, with a search for the band edges over many further k-points): 7 s on 16 vCPUs (Intel Xeon).", "Together these used 4.3 vCPU-minutes.", "Of these, the runs added for a study of the band edges with spin–orbit coupling (methods run: r²SCAN+SOC) used 1.9 vCPU-minutes.", "A calculation may also rest on runs that weren't added for it."]}}